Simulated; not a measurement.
{"formula": "Sc6CrO12", "space_group": "R-3", "property": "spin–orbit splittings at the band edges", "method": {"name": "r²SCAN with spin–orbit coupling", "program": "dft", "known_error": "In our tests on 11 semiconductors with no atom heavier than tellurium, r²SCAN's split-off energies were typically 5% under the measured ones (in Carrier and Wei, arXiv:cond-mat/0403409), while its gaps are usually too narrow, and its spin splittings have had only one test against measurement (Sakano et al., arXiv:1205.3005)."}, "notes": ["The bands, and so the gap, were made self-consistent with spin–orbit coupling, with no atom moved.", "The crystal has an inversion, which with time reversal keeps every level twofold, so no band's spins are split.", "Coordinates of k are in the reciprocal axes of the conventional cell."], "caution": "Some of these results are doubtful; see the notes after them.", "structure": {"cell": {"a": 9.105, "c": 8.683}, "sites": [["Sc", "18f", 0.0392, 0.2549, 0.6417], ["Cr", "3a", 0, 0, 0], ["O", "18f", 0.0321, 0.1821, 0.8837], ["O", "18f", 0.0272, 0.2198, 0.3967]], "relaxed_in": "r²SCAN", "starting_structure": "a guess, made by putting other elements into a known structure and scaling its cell"}, "values": {"r²SCAN_gap_without_the_coupling_eV": 1.08, "r²SCAN_gap_with_the_coupling_eV": 1.07, "valence_top_at": "Γ", "conduction_bottom_at": "zone-boundary point k = (0.5, 0.5, 0)", "valence_spin_splitting_meV": 0, "valence_spin_splitting_coefficient_α_eV_Å": 0, "conduction_spin_splitting_meV": 0, "conduction_spin_splitting_coefficient_α_eV_Å": 0}, "ground_state": {"method": "r²SCAN", "program": "dft", "energy_above_hull_meV_per_atom": 89, "magnetic_order": "none"}, "notes_on_the_results": {"notes": ["Without the coupling, the valence edge at Γ has three levels within 139 meV. With it, the second pair of levels there lies 129 meV lower than the first, and the third 156 meV lower. The closest fit to one threefold level has a split-off energy of 37 meV. That doesn't count as a value, since unrelated levels can fit so small an energy by chance.", "Without the coupling, the conduction edge at the zone-boundary point k = (0.5, 0.5, 0) has three levels within 282 meV. With it, the second pair of levels there lies 169 meV higher than the first, and the third 288 meV higher. The closest fit to one threefold level has a split-off energy of 51 meV. That doesn't count as a value, since unrelated levels can fit an energy so far under their spread by chance.", "The remaining notes are on the crystal's structure and ground state.", "At its size, the gap in r²SCAN is typically 20 to 40% too narrow, by our tests, and can be under half the real one."]}, "run_times": {"this_property": ["r²SCAN+SOC single point with band energies (19 atoms, 54 k-points, with a search for the band edges over many further k-points): 12 s on 16 vCPUs (AMD EPYC)."]}}